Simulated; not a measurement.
{"formula": "K2Ag(CO3)2", "space_group": "C2/m", "property": "altermagnetism and spin splitting", "method": {"name": "r²SCAN", "program": "dft", "known_error": "Its classing of a given order agreed with a second analysis for all 137 antiferromagnets in our tests, so it is as sure as the calculated order and structure."}, "notes": ["The remaining notes are on the crystal's structure and ground state.", "r²SCAN can choose the wrong magnetic order, or give one to a crystal that really has none."], "caution": "The crystal's structure or ground state is in some doubt; see the notes after the results.", "structure": {"cell": {"a": 10.773, "b": 5.101, "c": 6.293, "beta": 114.6}, "sites": [["K", "4i", 0.1909, 0, 0.6905], ["Ag", "2a", 0, 0, 0], ["C", "4i", 0.4885, 0, 0.2296], ["O", "4i", 0.3611, 0, 0.1489], ["O", "8j", 0.061, 0.2846, 0.2764]], "relaxed_in": "r²SCAN", "starting_structure": "a calculated one from the Alexandria database"}, "values": {"is_altermagnet": false, "largest_spin_moment_within_a_sphere_μB": 0.25}, "ground_state": {"method": "r²SCAN", "program": "dft", "energy_above_hull_meV_per_atom": 0, "magnetic_order": "antiferromagnetic"}, "notes_on_the_results": {"notes": ["In the calculated order, spins are opposed in all of the Ag–Ag pairs at 5.10 Å and in half at 5.96 Å. The real crystal's pattern can be another.", "It isn't an altermagnet, since a translation takes one spin's atoms to the other's, which makes the two spins' bands the same at every k-point. None of the orders that were searched is one.", "The remaining notes are on the crystal's structure and ground state.", "In r²SCAN, a gap as narrow as this crystal's is often half the real one, or less."]}}